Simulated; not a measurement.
{"formula": "ZnGaAlSe4", "space_group": "I-4", "property": "spin–orbit splittings at the band edges", "method": {"name": "r²SCAN with spin–orbit coupling", "program": "dft", "known_error": "In our tests on 11 semiconductors with no atom heavier than tellurium, r²SCAN's split-off energies were typically 5% under the measured ones (in Carrier and Wei, arXiv:cond-mat/0403409), while its gaps are usually too narrow, and its spin splittings have had only one test against measurement (Sakano et al., arXiv:1205.3005)."}, "notes": ["The bands, and so the gap, were made self-consistent with spin–orbit coupling, with no atom moved.", "The remaining notes are on the crystal's structure and ground state.", "The gap in r²SCAN is typically 20 to 30% too narrow, by our tests."], "caution": "The crystal's structure or ground state is in some doubt; see the notes after the results.", "values": {"r²SCAN_gap_without_the_coupling_eV": 2.06, "r²SCAN_gap_with_the_coupling_eV": 1.94, "valence_top_at": "Γ", "conduction_bottom_at": "Γ", "valence_split_off_energy_eV": 0.36, "valence_spin_splitting_meV": 0, "valence_spin_splitting_coefficient_α_eV_Å": "under 0.05", "conduction_spin_splitting_meV": 0, "conduction_spin_splitting_coefficient_α_eV_Å": 0.08}, "structure": {"cell": {"a": 5.456, "c": 11.304}, "sites": [["Zn", "2a", 0, 0, 0], ["Ga", "2c", 0, 0.5, 0.25], ["Al", "2d", 0, 0.5, 0.75], ["Se", "8g", 0.2343, 0.2373, 0.6211]], "relaxed_in": "r²SCAN", "starting_structure": "a calculated one from the Alexandria database"}, "ground_state": {"method": "r²SCAN", "program": "dft", "energy_above_hull_meV_per_atom": 10, "magnetic_order": "none"}, "notes_on_the_results": {"notes": ["Without the coupling, the valence edge at Γ has three levels within 242 meV. With it, the second pair of levels there lies 108 meV lower than the first, and the third 480 meV lower. That fits one threefold level which the crystal field has split, with a split-off energy of 365 meV, though the levels' orbitals weren't examined.", "Without the coupling, the conduction edge isn't a threefold level that lies clear of the other bands, so it gets no split-off energy.", "Spins at the valence edge: the band's two branches lie within 1 meV of each other. Near Γ they have no splitting that is linear in k, or one with a coefficient under 0.05 eV Å. The fit gives about 0.020, which is too small to be resolved here.", "Spins at the conduction edge: the band's two branches lie within 1 meV of each other. Near Γ they part by 2αk, with a linear coefficient α of 0.08 eV Å across [0 0 1] and next to nothing along it. The spins turn the opposite way to k as k goes round the point, in Dresselhaus's pattern. Their component along any one axis makes up at most 50% of their squared length, with each direction of k weighted by its splitting squared. Rashba's pattern makes up 0% of the spins' squared length, with the same weights.", "The remaining notes are on the crystal's structure and ground state.", "Another structure of this formula, one from OQMD in space group I-4 too but with its atoms arranged differently, lies 9 meV per atom below the crystal."]}, "run_times": {"this_property": ["r²SCAN+SOC single point with band energies (7 atoms, 75 k-points, with a search for the band edges over many further k-points): 22 s on 16 vCPUs (AMD EPYC)."]}}